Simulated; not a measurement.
{"formula": "SrSn4", "space_group": "Cmcm", "property": "surface energy and work function", "of": {"face": "(0 1 0)", "termination": "half a plane of Sn, with Sn at 1.57 Å beneath it as cut"}, "method": {"name": "r²SCAN on a slab", "program": "dft", "known_error": "In our r²SCAN tests, work functions were 0.2 eV too low on average and up to 0.7 (37 faces of 16 crystals), and five elements' mean surface energies within 21% of measurement; compounds' are untested."}, "notes": ["The surface stress is rough: in our test on one face of a metal, it went from 0.8 to 1.9 N/m with the mesh and the thickness.", "The cut leaves half of one plane on each side, and a face that ends in a whole plane can have very different values.", "The cut breaks 18.2 Sn–Sn (3.31 to 3.45 Å) and 18.2 Sr–Sn (3.52 to 3.54 Å) bonds per nm², for the two new faces together.", "The slab is bare and stoichiometric. A learned potential (PET-OMat) chose its cut and starting positions, from which r²SCAN relaxed it. A reconstruction may have been missed, and no other thickness was tried.", "The values leave out spin–orbit coupling.", "The remaining notes are on the crystal's structure and ground state.", "r²SCAN puts grey tin, the reference for Sn, about 0.1 eV per atom too far below white tin, the metal (against the real difference in Mehl et al., arXiv:2010.07168). So a metal's formation energy can be about 0.1 eV too high for each Sn atom, as our fit to measured intermetallics also finds, with a wide scatter. That changes its energy above the hull only where elemental Sn is a competing phase."], "structure": {"cell": {"a": 4.616, "b": 17.553, "c": 7.158}, "sites": [["Sr", "4c", 0, 0.3877, 0.25], ["Sn", "4a", 0, 0, 0], ["Sn", "4c", 0, 0.5893, 0.25], ["Sn", "8f", 0, 0.1957, 0.0472]], "relaxed_in": "r²SCAN", "starting_structure": "a measured one from the Crystallography Open Database", "slab": {"atoms": 40, "thickness_A": 17.6, "surface_cell": {"a": 7.16, "b": 9.23, "gamma": 90.0}}}, "values": {"surface_energy_J_per_m2": 0.45, "work_function_eV": 3.69, "tensile_surface_stress_averaged_over_directions_N_per_m": 0.0, "outer_atoms_move_out_from_slab_middle_A": {"Sn": -0.34}}, "ground_state": {"method": "r²SCAN", "program": "dft", "energy_above_hull_meV_per_atom": 69, "magnetic_order": "none"}, "notes_on_the_results": {"notes": ["Another cut of this face gives 0.4 J/m²."]}, "run_times": {"this_property": ["The learned potential PET-OMat, first guess at the structure, which DFT may not use (10 atoms): 13 s on 4 vCPUs (AMD EPYC).", "The learned potential PET-OMat, screening and relaxations of candidate slabs, 3 runs (at most 112 atoms): from 29 s (1 face) to 6.3 min (14 faces) on 16 vCPUs (AMD EPYC), summing to 8.0 min.", "r²SCAN relaxation in a fixed cell, 5 runs (cell with vacuum): from 34 s (20 atoms, 48 k-points, 5 steps) to 2.8 min (40 atoms, 18 k-points, 12 steps) on 16 vCPUs (AMD EPYC), summing to 8.0 min.", "r²SCAN single point, 10 runs: from 26 s (10 atoms, 720 k-points) to 2.1 min (40 atoms, 36 k-points, cell with vacuum) on 16 vCPUs (AMD EPYC), summing to 9.6 min.", "Together these used 6.8 vCPU-hours.", "These runs were for 5 cuts of its faces together."]}}